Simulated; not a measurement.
{"formula": "VCo6Si", "space_group": "P4/mmm", "property": "electric field gradients and quadrupole couplings", "method": {"name": "r²SCAN", "program": "dft", "known_error": "In our tests on 74 crystals, none a known magnet or with a U, 83 quadrupole couplings lay typically 10% from the measured ones, but small ones can be far off, and in four salts with nearly degenerate d orbitals Fe's Mössbauer splittings were mostly 1.6 to 3 times too large."}, "notes": ["The gradients are for atoms at rest. Vzz is the tensor's principal value of largest size. A coupling is the size of eQVzz/h, for the isotope's tabulated quadrupole moment Q (Stone, IAEA, INDC(NDS)-0833, 2021). A site's number counts its element's sites in the structure's order.", "The gradients are those of the magnetic state, whose order, uneven filling of the orbitals or slight distortion can give a site a gradient or an asymmetry that the structure's symmetry forbids. Where it makes a site's atoms differ, the largest is given. An NQR line leaves out the hyperfine field of that order, which would split it.", "The remaining notes are on the crystal's structure and ground state.", "r²SCAN puts the magnetic metals Cr, Fe and Co too low in energy beside many of their compounds, so one that has been made can seem unstable, most of all where that element is among its competing phases.", "r²SCAN can give a metal moments that are too large, or that the real one lacks, and can choose the wrong order."], "caution": "Some of these results are doubtful; see the notes after them.", "structure": {"cell": {"a": 4.942, "c": 3.557}, "sites": [["V", "1a", 0, 0, 0], ["Co", "2f", 0, 0.5, 0], ["Co", "4k", 0.2517, 0.2517, 0.5], ["Si", "1c", 0.5, 0.5, 0]], "relaxed_in": "r²SCAN", "starting_structure": "a calculated one from the Alexandria database"}, "values": {"sites": {"V": {"Vzz_1e21_V_per_m2": -1.36, "asymmetry": 0.0, "Vzz_axis": "along c", "isotope": "51V", "quadrupole_coupling_size_MHz": 1.71, "highest_NQR_line_MHz": 0.366}, "Co1": {"Vzz_1e21_V_per_m2": 2.24, "asymmetry": 0.14, "isotope": "59Co", "quadrupole_coupling_size_MHz": 22.8, "highest_NQR_line_MHz": 4.87}, "Co2": {"Vzz_1e21_V_per_m2": -0.31, "asymmetry": 0.82, "isotope": "59Co", "quadrupole_coupling_size_MHz": 3.11, "highest_NQR_line_MHz": 0.618}, "Si": {"Vzz_1e21_V_per_m2": -0.21, "asymmetry": 0.0}}}, "ground_state": {"method": "r²SCAN", "program": "dft", "energy_above_hull_meV_per_atom": 148, "magnetic_order": "ferrimagnetic"}, "notes_on_the_results": {"notes": ["By Löwdin's projections, V's d orbitals hold 3.94 electrons, and dxy + dx²−y² − (dxz + dyz)/2 − dz² is −0.04, with z along the axis of Vzz. These counts move charge from anions to cations, so they compare only between sites with like neighbours, and to about 0.03 electron. A positive imbalance makes Vzz more positive, but uneven p orbitals, which aren't counted, often outweigh it.", "At Co1, Co2 and Si, a coarser mesh of k-points may change the gradient by up to a quarter, or by 0.04 × 10²¹ V/m² where it is small.", "Where the asymmetry is near 1, Vzz's sign and axis say little."]}, "run_times": {"this_property": ["r²SCAN single point with electric field gradients, 2 runs (8 atoms, spin-polarised): 49 s (2,106 k-points) and 2.1 min (4,536 k-points) on 16 vCPUs (AMD EPYC).", "r²SCAN single point (8 atoms, 980 k-points, spin-polarised): 2.1 min on 4 vCPUs (AMD EPYC).", "Together these used 55 vCPU-minutes."]}}